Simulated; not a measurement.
{"formula": "Cr3RhIr4", "space_group": "I4/mmm", "property": "altermagnetism and spin splitting", "method": {"name": "r²SCAN", "program": "dft", "known_error": "Its classing of a given order agreed with a second analysis for all 137 antiferromagnets in our tests, so it is as sure as the calculated order and structure."}, "notes": ["The values leave out spin–orbit coupling.", "The remaining notes are on the crystal's structure and ground state.", "r²SCAN can give a metal moments that are too large, or that the real one lacks, and can choose the wrong order.", "r²SCAN's large moments on Cr made several metals' volumes over 5% too large in our tests."], "values": {"is_altermagnet": false, "largest_spin_moment_within_a_sphere_μB": 2.61}, "structure": {"cell": {"a": 3.806, "c": 15.09}, "sites": [["Cr", "2a", 0, 0, 0], ["Cr", "4e", 0, 0, 0.2485], ["Rh", "2b", 0, 0, 0.5], ["Ir", "8g", 0, 0.5, 0.1256]], "relaxed_in": "r²SCAN", "starting_structure": "a calculated one from the Alexandria database"}, "ground_state": {"method": "r²SCAN", "program": "dft", "energy_above_hull_meV_per_atom": 0, "magnetic_order": "antiferromagnetic"}, "notes_on_the_results": {"notes": ["In the calculated order, spins are opposed in all of the Cr2–Cr2 pairs at 2.69 Å and in none of the Cr1–Cr2 pairs at 3.75 Å. An element's sites are numbered as they come in the structure. The real crystal's pattern can be another.", "It isn't an altermagnet, since a translation takes one spin's atoms to the other's, which makes the two spins' bands the same at every k-point. None of the orders that were searched is one."]}}